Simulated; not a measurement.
{"formula": "MgTiRhZn", "space_group": "P4mm", "property": "optical response and colour of a metal", "method": {"name": "r²SCAN", "program": "dft", "known_error": "In our tests on 21 metals, its reflectance near 633 nm missed the measured one by 4 percentage points in the median, but by 19 to 28 in copper, TiN and AuAl₂, and in an earlier test by 38 in VN."}, "notes": ["The spectrum is that of independent particles, without local fields or spin–orbit coupling. The free electrons' damping isn't calculated, but taken as 0.1 eV. The transitions between bands are smeared by 0.1 eV, and their lifetimes, which would smooth peaks and dips, are left out.", "A reflectance is a flat surface's at normal incidence, and the colour is that of its mirror reflection in daylight. They and ε are means over polarisations. The film is free-standing and has that mean ε, and the sunlight is AM1.5G. The sphere is far smaller than the wavelength, and a value for a range is a mean over photon energy. The dip is the lowest clear local minimum from 390 to 750 nm, and its place is only rough.", "The lowest plasmon is taken as the first energy at which ε₁ rises through zero with an ε₂ under 2, or under 5 if that zero is sharp. The strongest peak of energy loss can lie far higher. Over 8 eV ε₁ often grazes zero, so the plasmon can be many eV wide, and another zero could have counted. Its energy hasn't been tested against measurement."], "structure": {"cell": {"a": 3.119, "c": 6.469}, "sites": [["Mg", "1a", 0, 0, 0], ["Ti", "1a", 0, 0, 0.4773], ["Rh", "1b", 0.5, 0.5, 0.2772], ["Zn", "1b", 0.5, 0.5, 0.7265]], "relaxed_in": "r²SCAN", "starting_structure": "a calculated one from the Alexandria database"}, "values": {"unscreened_plasma_energy_of_free_electrons_eV": 3.51, "least_unscreened_plasma_energy_over_polarisations_eV": 3.08, "polarisation_of_plasmon_and_onset": "along c", "lowest_plasmon_eV": 11.68, "interband_onset_eV": null, "reflectance_percent": {"450 nm": 50, "550 nm": 52, "633 nm": 50, "650 nm": 49}, "permittivity_at_633_nm": {"ε1": 8.8, "ε2": 21}, "dip_in_reflectance": {"wavelength_nm": 670, "reflectance_percent": 48}, "interband_ε2": {"0.5 eV": 29, "0.75 eV": 35, "1 eV": 27, "1.25 eV": 31, "1.5 eV": 25, "2 eV": 21, "3 eV": 20, "5 eV": 9.1}, "colour_CIELAB": {"L*": 77, "a*": 0, "b*": 1, "C*": 1}, "sunlight_absorbed_by_an_opaque_piece_percent": 46, "daylight_through_a_10_nm_film_percent": 21, "width_of_hyperbolic_range_eV": 0.0, "absorption_of_a_small_sphere_in_water_um2_per_um3": {"400 to 700 nm": 11, "700 to 1350 nm": 5.0}, "mean_interband_ε2_from_800_to_2500_nm": 29}, "ground_state": {"method": "r²SCAN", "program": "dft", "energy_above_hull_meV_per_atom": 26, "magnetic_order": "none"}, "notes_on_the_results": {"notes": ["The free electrons' plasma energy is 3.51 eV (3.1 across c and 4.2 along c). The plasmon is given for light polarised along c, where the crystal conducts best. That polarisation's ε₁ first rises through zero at 0.79 eV, but with an ε₂ of 25 that is too damped to count as a plasmon. The lowest zero that is sharp, or has little loss, is the plasmon at 11.68 eV.", "For light polarised along c, the ε₂ of the transitions between bands is already over 1 at 0.3 eV, the lowest energy that is looked at, so no onset is given. A clear window, in which it stays under 1 just above the plasmon, is looked for only where the plasmon lies under 5 eV.", "The absorption of a small sphere of it in water has no strong, clear peak between 0.5 and 5 eV, but rises to 58 μm² per μm³ by 5 eV. The sphere's plasmon needs ε₁ near −3.5 and a small ε₂.", "From 0.51 eV to 0.79 eV, ε₁ is negative for one polarisation and positive for another, and that is the widest of several such stretches. But to count as hyperbolic it has to be larger in size than ε₂ in both, and no such range is 0.05 eV wide. Within that stretch it comes nearest at 0.64 eV, where ε is 15 + 40i across c and −14 + 27i along c."]}, "run_times": {"this_property": ["r²SCAN single point with independent-particle optics (4 atoms, 968 k-points, 484-point k-mesh for the optics, 56 bands, k·p interpolation between the k-points): 22 s on 4 vCPUs (AMD EPYC)."]}}